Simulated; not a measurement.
{"step": "CH2CCH* → CHCCH* + H*", "face": "PtSi(011)", "about": "Part of a network of reactions for the thermal atomic layer deposition of PtSi on itself. The slab was cut from the crystal at rev-vdW-DF2's lattice (a = 5.657, b = 3.626, c = 5.967 Å), and is 8.2 Å thick, with its lowest 50% of atoms held and Si outermost. In rev-vdW-DF2 it had the lowest surface energy of 37 endings of 9 low-index faces that aren't polar, each in its smallest cell, at chemical potentials midway between those of the film's equilibria with its two neighbouring solids. In rev-vdW-DF2's tests of this slab with Cl, CO and an adatom, a finer k-mesh than the energies' moved an energy of adsorption by up to 0.02 eV (1.4%), and more held layers by 0.11 eV (9.7%), where the percentages are of those energies' mean size.", "method": "Plane-wave PAW DFT in our DFT code. rev-vdW-DF2 made the structures and vibrations, from starts that learned potentials proposed, and r²SCAN+rVV10, optB88-vdW and RPBE are single points on those structures. optB88-vdW is close kin to rev-vdW-DF2, so their agreement shows little, and RPBE has no dispersion, so it binds large fragments too weakly. A star marks what is adsorbed. Each fragment is alone in its cell on a clean face, where a film that grows is crowded and rough. Energies are electronic, with no zero-point energy unless they say so. The slab is Pt48Si48, with its lowest 48 atoms held, in a cell of 1.58 nm² by 25 Å, with a dipole correction. Its k-mesh is 2×2 shifted for structures and 2×2 shifted for energies, which are extrapolated from a Gaussian smearing of 0.2 eV. Each energy had a search for lower electronic states. rev-vdW-DF2's also tested for a magnet, and the other methods have spin only where it found one. Wavenumbers are with the slab held still, so by the reduced mass the stretch of a bond to one of its atoms is too low, by up to about half where that atom is much the lighter. Reactants and products are each at their lowest found, and apart, from runs that aren't among those timed here. Atoms count as bonded within 1.22 times the sum of their covalent radii plus 0.1 Å, and hollows of different stacking aren't told apart.", "search": "The learned potential PET-MAD began 18 scans and 40 guesses with the bonds half made, and refined the lowest, which it also tried at 24 other places. Another learned potential climbed from 32 copies of the lowest tops. DFT tried 3 of the lowest paths, and a lower one may exist. Moves between sites and conformers are taken to be faster than the step. One calculator jumped between all these structures, which is the likely cause of any warning on its trajectory's energy.", "known_errors": ["Against 15 barriers of small molecules on Ru, Rh, Ir and NiAl, derived from measurements (three are those of functionals that match molecular beams, one of them RPBE), the mean absolute error was 0.41 eV (46% of the mean size) in rev-vdW-DF2, 0.50 (55%) in r²SCAN+rVV10, 0.35 (39%) in optB88-vdW and 0.16 (18%) in RPBE. On average rev-vdW-DF2 put the 7 from the gas 0.56 eV (77%) too low, the 5 splittings on the surface 0.29 eV (31%) too low and the 3 recombinations 0.28 eV (22%) too high. In rev-vdW-DF2, 29 differences between them of over 0.2 eV (0.87 on average) were 58% off, and 86% had the right sign. So rev-vdW-DF2 missed our pass mark (0.2 eV and 25%, with differences under 50% off and 85% right in sign). RPBE met it. Trends between faces are barely tested. No measured case had a halogen, a precursor or a large ligand, or was on Mo or a silicide.", "A random 162 steps were searched again on PET-MAD alone, about three times as hard and from another seed. In rev-vdW-DF2 its top was over 0.1 eV lower (about 14% of a typical barrier) in 24, and that much higher in 11. Only 10 of the lower ones were converged saddles that lead to the products, and those were at most 0.5 eV lower.", "As a test of the program alone, VASP made r²SCAN+rVV10 single points on the same structures for 1099 steps of smaller fragments without spin. Its barriers differed from our DFT code's by a mean 0.004 eV (0.6% of their mean size), and by at most 0.03."], "outcome": "The top is a saddle that was converged on DFT's forces, with a negative curvature along its mode. DFT relaxations from its two sides gave the structures before and after it. Those could stop at 0.05 eV/Å, so either may be a shelf and no true minimum.", "top_above_the_reactants_eV": {"rev-vdW-DF2": 1.04, "r²SCAN+rVV10": 1.05, "optB88-vdW": 1.06, "RPBE": 1.15, "range": "0.11 eV, 10% of their mean size (0.02 eV without RPBE)"}, "reaction_energy_eV": {"rev-vdW-DF2": -0.4, "r²SCAN+rVV10": -0.6, "optB88-vdW": -0.44, "RPBE": -0.38, "range": "0.22 eV, 48% of their mean size (0.20 eV without RPBE)", "signs": "agree"}, "rates": {"about": "By transition-state theory, at kT/h over the highest in free energy of the top and the two sides, with no tunnelling, diffusion or count of equivalent paths. Where two fragments meet, a constant is per site, and is to be multiplied by both coverages. The adsorbate's atoms vibrate harmonically on a rigid slab, with imaginary modes and those under 50 cm⁻¹ raised to that, which understates the entropy of what is loosely bound.", "°C": [200, 300, 400], "forward": {"rev-vdW-DF2_zero_point_change_to_the_top_eV": -0.18, "rev-vdW-DF2_prefactor_over_the_top_at_300_°C_per_s": "6.6e+12", "log10_rate_constant_per_s": {"rev-vdW-DF2": [3.6, 5.3, 6.5], "r²SCAN+rVV10": [3.5, 5.2, 6.4], "optB88-vdW": [3.4, 5.1, 6.3], "RPBE": [2.5, 4.3, 5.6], "range": [1.1, 1.0, 0.9], "range_without_RPBE": [0.2, 0.2, 0.2]}}, "backward": {"rev-vdW-DF2_zero_point_change_to_the_top_eV": -0.08, "rev-vdW-DF2_prefactor_over_the_top_at_300_°C_per_s": "5.3e+12", "log10_rate_constant_per_s": {"rev-vdW-DF2": [-1.7, 0.8, 2.6], "r²SCAN+rVV10": [-4.0, -1.1, 1.0], "optB88-vdW": [-2.5, 0.2, 2.1], "RPBE": [-2.7, 0.0, 1.9], "range": [2.3, 1.9, 1.6], "range_without_RPBE": [2.3, 1.9, 1.6]}}}, "in_rev-vdW-DF2": {"apart": {"CH2CCH*": "C to 1 Pt and 1 Si; C to 1 Si", "CHCCH*": "C to 1 Si (×2)", "H*": "H to 1 Si"}, "along_the_path": {"before": {"eV_against_the_top_on_the_structures_mesh": -0.94, "parting_C4–H5_Å": 1.1, "bonded": "C to 1 Si (×2)"}, "top": {"eV_against_the_top_on_the_structures_mesh": 0.0, "parting_C4–H5_Å": 1.48, "bonded": "C to 1 Si (×2); H to 1 Pt"}, "after": {"eV_against_the_top_on_the_structures_mesh": -0.46, "parting_C4–H5_Å": 2.74, "bonded": "C to 1 Si (×2); H to 1 Pt"}}, "at_the_top": {"bonds_to_the_slab_Å": {"C1–Si(s)": [1.94], "C4–Si(s)": [1.95], "H5–Pt(s)": [1.77]}, "own_bonds_Å": {"C1–H2": 1.09, "C1–C3": 1.3, "C3–C4": 1.36, "C4–H6": 1.09}, "bader_charge_e": -1.06, "bader_charges_e": {"C1": -0.56, "H2": 0.1, "C3": -0.17, "C4": -0.61, "H5": 0.07, "H6": 0.11}, "work_function_eV": {"clean": 5.07, "with_it": 4.81}, "d_band_centre_of_the_bonded_atoms_when_clean_eV": -3.52, "largest_move_of_a_slab_atom_Å": 0.09, "wavenumbers_cm-1": "799i 126 180 259 375 428 530 576 647 717 870 989 1024 1149 1229 1743 3060 3085", "structure_Å": "C1 0.00 0.00 1.74; H2 -0.97 0.15 2.22; C3 1.14 0.54 2.07; C4 2.39 0.85 1.62; H5 2.58 -0.31 0.72; H6 3.30 0.72 2.21; Si(s) 0.01 -0.73 -0.06; Si(s) 2.41 1.86 -0.05; Pt(s) 2.27 -0.55 -1.02"}}, "run_times": ["a search for a fragment's poses with the learned potential PET-MAD (102 atoms): 626 s on 16 vCPUs (AMD EPYC).", "a search for a step's saddles with the learned potential PET-MAD (102 atoms): 1,118 s on 16 vCPUs (AMD EPYC).", "rev-vdW-DF2 search for a saddle and its ends in our DFT code, with the learned potential PET-MAD choosing the steps, 2 runs (102 atoms): 1,283 to 2,481 s each on 16 vCPUs (AMD EPYC, Intel Xeon).", "rev-vdW-DF2 relaxation of a slab in our DFT code (96 atoms): 43 s on 16 vCPUs (AMD EPYC).", "rev-vdW-DF2 single point on a slab in our DFT code, with a search for lower electronic states, 3 runs (96 to 102 atoms): 25 to 303 s each on 16 vCPUs (AMD EPYC).", "r²SCAN+rVV10 single point on a slab in our DFT code, with a search for lower electronic states, 2 runs (96 to 102 atoms): 137 to 166 s each on 16 vCPUs (AMD EPYC).", "optB88-vdW single point on a slab in our DFT code, with a search for lower electronic states, 2 runs (96 to 102 atoms): 42 to 75 s each on 16 vCPUs (AMD EPYC, Intel Xeon).", "RPBE single point on a slab in our DFT code, with a search for lower electronic states, 2 runs (96 to 102 atoms): 25 to 40 s each on 16 vCPUs (AMD EPYC).", "searches for saddles and their ends with a learned potential, and not DFT (102 atoms): 19 s on one shared H100.", "rev-vdW-DF2 force constants of an adsorbate by finite differences in our DFT code (102 atoms): 1,341 s on 16 vCPUs (Intel Xeon)."]}